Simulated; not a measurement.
{"property": "adsorption energy", "adsorbate": "SiMe2(NMe2)2", "adsorbate_name": "bis(dimethylamino)dimethylsilane", "adsorbate_formula": "C6H18N2Si", "surface": "a free monolayer of WSe₂", "series": ["Adsorption of SiMe2(NMe2)2 on layered materials, changing the material"], "definition": "The energy of the slab with one adsorbate, less those of the relaxed clean slab and the free adsorbate, so that a negative one means binding. It has no zero-point, thermal or spin–orbit term.", "method": "Plane-wave PAW DFT, with a dipole correction and Gaussian smearing of 0.01 eV, extrapolated to none. r²SCAN+rVV10 relaxed the slabs at a cutoff of 570 eV with a shifted 2×2 mesh. rev-vdW-DF2, RPBE-D3, HSE06-D3 and ωB97M-V are self-consistent single points on those structures, at 510 eV (570 for ωB97M-V). D3 is the dftd3 library's, with zero damping for RPBE and Becke–Johnson damping for HSE06. The free adsorbate is in a box, at Γ, relaxed from a conformer that the learned potential OrbMol chose. The DFT code's cutoffs are the middle of a smooth edge, and its single points have its search for lower electronic states. The slab's runs have no spin, and that with the adsorbate was tested for a magnetic state.", "slab": "The sheet has the bulk crystal's lattice, and one atom is held so that it can't drift. Its cell has 32 Se and 16 W, and one adsorbate on one side, which is 0.66 per nm².", "search": "The learned potential PET-MAD with D3 and another learned potential proposed poses from 240 starts and 48 further moves. DFT took a few steps in 10 trials, and went on to relax 4. The search was for the whole molecule, and didn't look for its reactions, whose products may lie much lower. Starts were put in contact, so a barrier may lie between the gas and a structure here.", "known_errors": "Against 9 measured energies of hydrocarbons, N₂ and CO on graphite or graphene, r²SCAN+rVV10 passed our check. It missed them by 0.01 eV on average (3% of their mean), and changes between like cases by 0.02 eV (7%). The other methods' errors in the energies were 6% in rev-vdW-DF2 and 6% in RPBE-D3. None of those adsorbates had Si, so this case counts as unchecked. In 76 adsorptions of molecules on silicon and, less often, its oxide and nitride, mostly weak ones, the mean differences from our values corrected to CCSD(T) were 8% (0.05 eV) for r²SCAN+rVV10, 10% for rev-vdW-DF2, 12% for ωB97M-V, 15% for RPBE-D3 and 17% for HSE06-D3. In 70 random cases, two searches that were at least as thorough as this one differed by over 0.05 eV in five (by up to 1.2 eV, or about 50%), and in a sixth only one of them found a minimum with the molecule whole. So a lower structure is missed in a few per cent or more. In 25 cases, 1.3 to 2 times the area moved the energy by 0.02 eV on average (1%), and 0.19 at most. In 27 cases on nine crystalline faces, a slab half as thick again moved it by 0.01 eV on average (1%) and 0.08 at most, but on rutile TiO₂(110) the thickness moved it by up to 0.3 eV (12%).", "adsorption_energy_eV": {"r²SCAN+rVV10": -0.53, "rev-vdW-DF2": -0.49, "RPBE-D3": -0.64, "HSE06-D3": -0.81, "ωB97M-V": -0.65}, "agreement": "The 5 functionals agree on the sign. They span 0.32 eV, or 60% of r²SCAN+rVV10's value.", "log10_of_the_desorption_rate_per_s": {"about": "Only an estimate, which takes the binding energy for the barrier. Its prefactor of 1e16 per second is assumed, and could be off by two or three powers of ten. Each 0.1 eV of error in the energy is about another, and r²SCAN+rVV10 mostly binds too strongly, so the true rate is probably higher, and may lie outside the range. A reaction may come first.", "150 °C": {"r²SCAN+rVV10": 10, "range_over_the_functionals": [6, 10]}, "300 °C": {"r²SCAN+rVV10": 11, "range_over_the_functionals": [9, 12]}}, "in_r²SCAN+rVV10": {"geometry": {"about": "A bond here is a distance within 0.4 Å of the sum of two covalent radii, or 0.3 Å with H.", "binding": "No atom of it is within bonding distance of the surface, and it has no ordinary hydrogen bond.", "pair_that_comes_nearest_to_a_bond_ang": {"adsorbate H to surface Se": 2.89}, "height_of_its_lowest_C_over_the_outermost_Se_ang": 3.21, "its_most_changed_bonds_free_and_adsorbed_ang": {"Si–N": [[1.724, 1.745], [1.724, 1.721]]}, "largest_move_in_the_slab_but_for_H_ang": {"Se": 0.01}, "shortest_distance_to_its_periodic_images_ang": 6.93}, "parts_of_the_energy_eV": {"straining_the_slab": 0.0, "straining_the_adsorbate": 0.05, "joining_the_two_in_those_shapes": -0.58}, "rVV10's_term_within_the_whole_eV": -0.45, "bader_charges_e": {"net_on_the_adsorbate's_atoms": -0.01}, "dipole_of_the_free_adsorbate_debye": 0.06, "shift_of_the_vacuum_level_on_adsorption_eV": -0.18, "structure": {"about": "In Å, from the slab's nearest atom, with z along the outward normal.", "cell_ang": [[13.2, 0.0, 0.0], [-6.6, 11.431, 0.0], [0.0, 0.0, 24.0]], "adsorbate": ["Si -0.03 3.63 4.44", "C -0.50 3.24 6.21", "H -0.43 4.11 6.86", "H -1.54 2.89 6.24", "H 0.11 2.44 6.64", "C -1.29 4.81 3.71", "H -2.29 4.37 3.67", "H -1.02 5.10 2.69", "H -1.35 5.72 4.32", "C 1.13 1.32 3.53", "N -0.03 2.19 3.46", "C -1.26 1.42 3.37", "H 1.18 0.68 2.65", "H 2.04 1.92 3.56", "H 1.12 0.66 4.41", "H -1.26 0.78 2.48", "H -2.13 2.09 3.30", "H -1.42 0.77 4.25", "C 2.11 4.85 3.22", "N 1.53 4.34 4.44", "C 2.53 4.12 5.47", "H 1.34 5.03 2.47", "H 2.85 4.16 2.78", "H 2.63 5.80 3.40", "H 2.07 3.76 6.39", "H 3.05 5.06 5.70", "H 3.29 3.39 5.16"], "nearest_atoms_of_the_slab": ["Se 0.00 0.00 0.00", "Se 0.00 5.72 0.00", "Se 3.30 5.72 0.01", "Se -1.65 2.86 0.02", "Se 1.64 2.86 0.02", "Se -3.30 0.00 0.01", "Se 3.30 0.00 0.01", "Se -3.30 5.72 0.01", "Se 4.95 2.86 0.02", "W -1.65 0.96 -1.65"]}}, "orbital_levels_from_the_vacuum_eV": {"about": "A thin slab's edges differ from a thick crystal's, and may be those of either face. An empty level within 1.2 eV of the vacuum is left out.", "r²SCAN+rVV10": {"clean_slab_over_the_whole_zone": {"highest_filled": -5.35, "lowest_empty": -3.65}, "free_adsorbate": {"highest_filled": -4.92}, "clean_slab_on_the_mesh": {"highest_filled": -5.4, "lowest_empty": -3.58}, "with_the_adsorbate_on_the_mesh": {"highest_filled": -5.04, "lowest_empty": -3.4, "shares_of_those_on_the_adsorbate": [0.97, 0.0]}}, "HSE06": {"clean_slab_over_the_whole_zone": {"highest_filled": -5.48, "lowest_empty": -3.44}, "free_adsorbate": {"highest_filled": -5.62}, "clean_slab_on_the_mesh": {"highest_filled": -5.54, "lowest_empty": -3.36}, "with_the_adsorbate_on_the_mesh": {"highest_filled": -5.39, "lowest_empty": -3.21, "shares_of_those_on_the_adsorbate": [0.0, 0.0]}}}, "runs_below": "They are those on the slab with its adsorbate, and any that ran out of memory. The references' had like inputs, and are left out with their warnings. The first steps were stopped after six on purpose, which the DFT code can call a failure.", "run_times": ["relaxations with a learned potential, and not DFT (75 atoms): 50 s on one shared H100.", "search for poses with the learned potential PET-MAD-S 1.6.0 and D3 (75 atoms): 1,855 s on 16 vCPUs (AMD EPYC).", "r²SCAN+rVV10 first steps from several poses in the DFT code, 3 runs (75 atoms): 573 to 1,308 s each on 8 vCPUs (AMD EPYC, Intel Xeon).", "r²SCAN+rVV10 relaxation, 2 runs (75 atoms): 66 to 67 s each on 8 vCPUs (AMD EPYC).", "r²SCAN+rVV10 single point, 2 runs (75 atoms): 407 to 718 s each on 16 vCPUs (AMD EPYC, Intel Xeon).", "rev-vdW-DF2 and RPBE single points (75 atoms): 90 s on 8 vCPUs (AMD EPYC).", "run in the DFT code that needed more memory, 2 runs: 913 to 1,627 s each on 8 vCPUs (AMD EPYC, Intel Xeon).", "HSE06 single point (75 atoms): 1,018 s on 16 vCPUs (AMD EPYC).", "ωB97M-V single point (75 atoms): 6,889 s on 16 vCPUs (Intel Xeon)."]}